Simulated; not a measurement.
{"formula": "TlAuSe", "space_group": "Imma", "property": "band gap", "method": {"name": "HSE06, without phonons or spin–orbit coupling, but for the values that name the coupling", "program": "dft", "known_error": "In our tests HSE06 closed several narrow gaps, of up to 0.3 eV, and an optical one of 0.75 eV. A zero can also be false where the real crystal has a lower symmetry."}, "notes": ["The calculation keeps the crystal's symmetry, so it could miss a gap that needs orbitals or charges to order, or atoms to pair."], "structure": {"cell": {"a": 6.47, "b": 8.98, "c": 5.636}, "sites": [["Tl", "4a", 0, 0, 0], ["Au", "4c", 0.25, 0.25, 0.25], ["Se", "4e", 0, 0.25, 0.5761]], "relaxed_in": "r²SCAN+rVV10", "starting_structure": "a calculated one from the Alexandria database"}, "values": {"band_gap_eV": 0.0, "band_gap_with_spin_orbit_eV": 0.0}, "ground_state": {"method": "r²SCAN+rVV10", "program": "dft", "energy_above_hull_meV_per_atom": 17, "band_gap_eV": 0.0, "band_gap_with_spin_orbit_eV": 0.0, "magnetic_order": "none"}, "notes_on_the_results": {"notes": ["The valence and conduction bands overlap, by at least 0.18 eV.", "When HSE06 is made self-consistent with spin–orbit coupling, any gap is still under 0.05 eV."]}, "run_times": {"this_property": ["HSE06 single point with band energies (6 atoms, 5×5×5 k-mesh, bands at 4 k-points): 35 s on 16 vCPUs (Intel Xeon).", "HSE06+SOC single point with band energies (6 atoms, 5×5×5 k-mesh, bands at 1 k-point): 3.0 min on 16 vCPUs (Intel Xeon).", "Together these used 58 vCPU-minutes."]}}